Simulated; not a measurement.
{"material": "P4/mmm BaNb₄O₆(001) on P6/mmm LaGa₂(10-12)", "family": "joints between two conductors", "design": {"substrate": "LaGa2", "film": "BaNb4O6", "fit": 1}, "method": "One abrupt interface between two stoichiometric slabs in vacuum, at 0 K, with the film strained to the substrate. Indices are on the axes of each space group's standard setting. Each crystal was relaxed beforehand in r²SCAN+rVV10 in VASP. The learned potential PET-MAD ranked its faces and endings, and with D3 chose the arrangement, and but for magnetic metals and some other magnets set the film's thinning and inner displacements and each slab's far face, which DFT holds as they are. r²SCAN+rVV10 in our DFT code (PAW, 480 eV, dipole correction) relaxed up to 6 Å on each side of the interface, and the same atoms of each slab alone, for up to three pairs of endings. The values are those of the pair with the highest work of separation less the cost of its two cuts, which is the potential's less what the bare slabs gain in DFT.", "check_against_measurements": {"summary": "The works were compared with published values for 30 pairs. The 6 pairs of solid elements, whose values rest on estimated surface energies, were 0.27 J/m² off (root mean square), but the 24 of a metal on a carbide, nitride or boride, mostly measured as liquid drops and then raised by 28% (the median by which the solid metals' calculated surface energies exceed their liquids' measured surface tensions), were 1.3 J/m² too high on average, and their differences hardly beat predicting none (1.15 against 1.26 J/m²). The work functions of 41 faces, nearly all of elements, were 0.31 eV off, and 0.11 eV too low on average. Works between other compounds, and the distance, are unchecked. About a fifth of the library was added after this comparison: most of its magnets, ordered alloys and semimetals, every crystal of over 24 atoms, and those with Pr, Nd or a noble gas.", "properties": {"work of separation": {"bar": "missed, with an error in a change of 1.18 J/m², against a bar of 0.45 and 1.44 for predicting no change", "least_change_taken_as_resolved": "1.45 J/m²"}, "contact potential": {"bar": "missed, with an error in a change of 0.41 eV, against a bar of 0.30 and 0.82 for predicting no change", "least_change_taken_as_resolved": "0.45 eV"}}}, "warnings": ["Nothing tests how far the two crystals would react in time, or whether this interface could be grown. Other faces, endings or oxygen contents can give very different values."], "substrate": {"formula": "LaGa2", "space_group": "P6/mmm", "lattice_lengths_A": [4.283, 4.283, 4.457], "face": "(10-12)", "cells_in_the_ending": 1, "outer_planes_before_relaxing": "La, Ga at 0.6 Å, Ga at 1.3 Å, La at 1.9 Å", "on_the_relaxed_bare_face": "each element's outermost atom lies at a depth of 0.0 Å for La and 0.6 Å for Ga", "bare_work_function_eV": 2.64}, "film": {"formula": "BaNb4O6", "space_group": "P4/mmm", "lattice_lengths_A": [4.181, 4.181, 8.195], "face": "(001)", "cells_in_the_ending": 1, "outer_planes_before_relaxing": "NbO₂, Nb₂O at 2.1 Å", "on_the_relaxed_bare_face": "each element's outermost atom lies at a depth of 0.0 Å for O, 0.1 Å for Nb and 6.1 Å for Ba", "note": "The lattice lengths are the unstrained crystal's, and the bare levels the strained film's.", "bare_work_function_eV": 3.49}, "fit": "2 cells of BaNb₄O₆(001) on 1 of LaGa₂(10-12), with [100] along [1-210], in 37.1 Å² and 65 atoms; the film is strained by +3.5% and +2.5% in the plane and −2.0% along its normal", "values": {"work_of_separation_J_per_m2": 2.2, "shortest_distance_across_A": 2.42, "contact_potential_eV": 0.85}, "standard_errors": {}, "definitions": {"work_of_separation_J_per_m2": "The energy to part the interface into two relaxed slabs, with the film still strained.", "shortest_distance_across_A": "The shortest distance between an atom of the substrate and one of the film.", "contact_potential_eV": "The film's work function less the substrate's, on the bare faces that join."}, "search": ["the learned potential PET-MAD, with D3's dispersion, relaxed 32 placings of 4 pairs of endings, and has a work of separation of 2.31 J/m² for this one", "LaGa₂ ends, before relaxing and in one cell of its face, in La, Ga at 0.6 Å, Ga at 1.3 Å, La at 1.9 Å", "BaNb₄O₆ ends, before relaxing and in one cell of its face, in NbO₂, Nb₂O at 2.1 Å"], "other_endings": ["in the same DFT with LaGa₂ ending in Ga, Ga at 0.6 Å, La at 1.3 Å, Ga at 1.9 Å, which ranks 0.38 J/m² behind: contact potential −0.63 eV and work of separation 1.84 J/m², with a bare work function of 4.11 eV for LaGa₂ and O–La nearest across (its joined cell's furthest atom, of Ga, moved 2.53 Å; less sure, for a rearranged joined cell)", "in the same DFT with LaGa₂ ending in Ga, Ga at 0.6 Å, La at 1.3 Å, Ga at 1.9 Å and BaNb₄O₆ ending in BaO, NbO₂ at 2.0 Å, which ranks 0.88 J/m² behind: contact potential −2.68 eV and work of separation 1.35 J/m², with a bare work function of 4.11 eV for LaGa₂, a bare work function of 1.43 eV for BaNb₄O₆ and O–Ga nearest across (its joined cell's furthest atom, of Ga, moved 1.42 Å; less sure, for a rearranged joined cell)"], "bonding": "shortest distance across 2.42 Å (O–La, the film's atom first); contacts within 1.17 times their covalent radii and 0.7 Å of both atoms' shortest: O–La 13.5 per nm² at 2.42–2.87 Å, Nb–Ga 2.7 per nm² at 2.87 Å, Nb–La 2.7 per nm² at 3.43 Å", "structure": {"cell_A": [[4.283, 0.0, 0.0], [0.0, 8.654, 0.0], [0.0, 0.0, 40.96]], "symbols": "Ga Ga La Ga Ga La Ga Ga La Ga Ga La Ga Ga La Ga Ga La Ga Ga La Ba O O O Nb Nb Nb O Nb O O Ba O O O Nb Nb Nb O Nb O O Ba O O O Nb Nb Nb O Nb O O Ba O O O Nb Nb Nb O Nb O O", "substrate_atoms": 21, "positions_from_the_learned_potential_A": [[2.14, 8.52, 6.77], [4.28, 1.04, 7.32], [4.28, 6.6, 7.49], [4.28, 3.38, 8.32], [2.14, 4.51, 8.91], [2.14, 1.42, 9.52], [2.14, 6.85, 9.81], [4.28, 7.81, 10.67], [0.0, 4.63, 11.36], [4.28, 1.32, 11.94], [2.14, 2.38, 12.58], [2.14, 7.77, 13.21], [2.14, 4.65, 13.74], [4.28, 5.47, 14.77], [0.0, 2.28, 14.92], [4.28, 7.85, 15.59], [2.14, 0.07, 16.53], [2.14, 5.69, 17.21], [2.14, 2.52, 17.18], [4.28, 3.75, 17.61], [4.28, 0.75, 18.85], [0.0, 0.86, 34.03], [2.14, 7.34, 34.19], [4.28, 7.35, 32.31], [2.14, 0.86, 32.31], [2.14, 7.35, 32.2], [4.28, 7.35, 30.2], [2.15, 0.87, 30.2], [0.0, 0.86, 30.23], [2.14, 7.35, 28.23], [0.0, 7.35, 28.12], [2.14, 0.86, 28.12], [0.0, 0.86, 26.19], [2.14, 7.35, 26.19], [0.0, 7.36, 24.28], [2.14, 0.86, 24.28], [2.14, 7.36, 24.16], [0.0, 7.33, 22.21], [2.15, 0.91, 22.21], [0.0, 0.87, 22.12], [2.15, 7.28, 20.29], [0.0, 7.34, 20.09], [2.14, 0.85, 20.11], [0.0, 5.19, 34.03], [2.14, 3.02, 34.19], [4.28, 3.03, 32.31], [2.14, 5.18, 32.31], [2.14, 3.02, 32.2], [4.28, 3.02, 30.2], [2.15, 5.2, 30.2], [0.0, 5.18, 30.23], [2.14, 3.02, 28.23], [0.0, 3.02, 28.12], [2.14, 5.18, 28.12], [0.0, 5.19, 26.19], [2.14, 3.02, 26.19], [0.0, 3.01, 24.27], [2.15, 5.18, 24.25], [2.15, 3.02, 24.17], [0.01, 3.05, 22.18], [2.15, 5.18, 22.17], [0.0, 5.18, 22.21], [2.14, 3.13, 20.12], [4.28, 2.94, 20.08], [2.14, 5.23, 20.0]], "relaxed_positions_A": [[2.14, 8.52, 6.77], [4.28, 1.04, 7.32], [4.28, 6.6, 7.49], [4.28, 3.38, 8.32], [2.14, 4.51, 8.91], [2.14, 1.42, 9.52], [2.14, 6.85, 9.81], [4.28, 7.81, 10.67], [0.0, 4.63, 11.36], [4.28, 1.32, 11.94], [2.14, 2.38, 12.58], [2.14, 7.77, 13.21], [2.14, 4.6, 13.79], [4.28, 5.51, 14.7], [0.0, 2.27, 14.97], [4.28, 7.83, 15.63], [2.14, 0.08, 16.59], [2.14, 5.68, 17.27], [2.14, 2.48, 17.35], [4.28, 3.75, 17.69], [4.28, 0.68, 18.9], [0.0, 0.8, 34.12], [2.14, 7.28, 34.27], [4.28, 7.29, 32.4], [2.14, 0.8, 32.4], [2.14, 7.29, 32.28], [4.28, 7.29, 30.28], [2.15, 0.81, 30.28], [-0.0, 0.8, 30.31], [2.14, 7.29, 28.32], [0.0, 7.29, 28.2], [2.14, 0.8, 28.21], [0.0, 0.8, 26.28], [2.14, 7.29, 26.28], [0.0, 7.28, 24.35], [2.14, 0.8, 24.36], [2.14, 7.27, 24.24], [0.0, 7.28, 22.27], [2.14, 0.8, 22.29], [0.0, 0.8, 22.21], [2.14, 7.22, 20.33], [0.0, 7.29, 20.2], [2.14, 0.76, 20.23], [0.0, 5.13, 34.12], [2.14, 2.96, 34.27], [4.28, 2.97, 32.4], [2.14, 5.12, 32.4], [2.14, 2.96, 32.28], [4.28, 2.96, 30.28], [2.15, 5.14, 30.28], [-0.0, 5.12, 30.31], [2.14, 2.96, 28.32], [0.0, 2.96, 28.2], [2.14, 5.12, 28.21], [0.0, 5.12, 26.28], [2.14, 2.96, 26.28], [0.0, 2.96, 24.34], [2.14, 5.12, 24.32], [2.14, 2.97, 24.24], [0.0, 2.97, 22.25], [2.14, 5.11, 22.23], [0.0, 5.11, 22.25], [2.14, 3.06, 20.16], [4.28, 2.87, 20.18], [2.14, 5.16, 20.09]], "largest_force_eV_per_A": 0.066}, "run_times": ["structure search with the learned potential PET-MAD and D3 (65 atoms): 170 s on 16 vCPUs (AMD EPYC).", "r²SCAN+rVV10 relaxation of a slab in our DFT code, 8 runs (21 to 65 atoms): 39 to 373 s each on 16 vCPUs (AMD EPYC, Intel Xeon).", "r²SCAN+rVV10 single point of a slab in our DFT code, 7 runs (21 to 65 atoms): 20 to 237 s each on 16 vCPUs (AMD EPYC, Intel Xeon)."]}